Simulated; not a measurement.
{"formula": "Ni2RhCu5", "space_group": "C2/m", "property": "relaxed structure and formation energy", "method": {"name": "r²SCAN", "program": "dft", "known_error": "On magnetic metals in our tests, it missed measured formation enthalpies by 0.08 eV per atom and volumes by 2% on average. Its competing phases and elements may have used any of our builds. Put on one zero, their energies agreed within 0.13 meV per atom in nine of ten, but about one magnetic run in fifty ended in another state."}, "notes": ["A learned potential took the relaxation's first steps, and DFT finished it. No distortion of lower symmetry was looked for, except any that an order of spins or orbitals brings, so the crystal may be unstable against one.", "The hull is built from a list of measured and predicted phases of these elements, in the same method. Most of those were relaxed by a learned potential and then loosely by DFT, which in a few left the potential's cell as it was.", "In our tests the cohesive energies of 22 transition metals missed by 0.4 eV per atom on average, and a compound carries its elements' errors in proportion.", "The states at the Fermi level are averaged over about 0.1 eV.", "A label such as Cu1 counts that element's sites, in the structure's order.", "The formation energy is relative to ferromagnetic fcc Ni, fcc Rh and fcc Cu.", "Our list of phases has no other structure of this formula, so none was compared.", "The calculation leaves out spin–orbit coupling, which is strong on Rh, and can change or remove the moments, and with them the order and any gap."], "caution": "Some of these results are doubtful; see the notes after them.", "structure": {"cell": {"a": 8.062, "b": 3.579, "c": 7.137, "beta": 116.27}, "sites": [["Ni", "4i", 0.4998, 0, 0.7485], ["Rh", "2a", 0, 0, 0], ["Cu", "2c", 0, 0, 0.5], ["Cu", "4i", 0.2462, 0, 0.8686], ["Cu", "4i", 0.2539, 0, 0.3806]], "relaxed_in": "r²SCAN", "before_relaxation": {"source": "a calculated one from the Alexandria database", "space_group": "C2/m", "cell": {"a": 8.179, "b": 3.62, "c": 7.239, "beta": 116.42}, "sites": [["Ni", "4i", 0.4994, 0, 0.7483], ["Rh", "2a", 0, 0, 0], ["Cu", "2c", 0, 0, 0.5], ["Cu", "4i", 0.2459, 0, 0.869], ["Cu", "4i", 0.254, 0, 0.3801]]}}, "values": {"formation_energy_eV_per_atom": 0.066, "energy_above_hull_meV_per_atom": 66, "cohesive_energy_eV_per_atom": 4.21, "band_gap_eV": 0.0, "states_at_fermi_level_per_eV_per_atom": 0.94, "unenhanced_sommerfeld_coefficient_mJ_per_K2_per_mol_of_atoms": 2.22, "density_g_per_cm3": 9.68, "volume_Å3_per_atom": 11.54, "magnetic_order": "antiferromagnetic", "kind_of_order_is_decided_in_this_method": false, "net_moment_μB_per_formula_unit": 0.0, "dimensions_of_bonding": 3, "is_polar": false, "nearest_neighbours_Å": {"Cu–Cu": 2.49, "Ni–Cu": 2.49, "Ni–Rh": 2.53}, "neighbours": {"Ni": "10 Cu at 2.49 to 2.59 Å and 2 Rh at 2.53 Å [cuboctahedron]", "Rh": "4 Ni at 2.53 Å and 8 Cu (2 at 2.54, 4 at 2.56 and 2 at 2.58 Å) [cuboctahedron]", "Cu1": "8 Cu (2 at 2.50, 4 at 2.52 and 2 at 2.54 Å) and 4 Ni at 2.52 Å [cuboctahedron]", "Cu2": "5 Cu (1 at 2.50, 2 at 2.52 and 2 at 2.57 Å), 4 Ni (2 at 2.52, 1 at 2.54 and 1 at 2.59 Å) and 3 Rh (1 at 2.54 and 2 at 2.56 Å) [cuboctahedron]", "Cu3": "7 Cu (2 at 2.49, 4 at 2.52 and 1 at 2.54 Å), 4 Ni (1 at 2.49, 1 at 2.53 and 2 at 2.56 Å) and 1 Rh at 2.58 Å [cuboctahedron]"}, "shortest_distances_of_other_pairs_Å": {"Ni–Ni": 3.55, "Rh–Rh": 3.58}, "lowest_mixture_of_other_formulas": [{"formula": "Cu", "share_of_atoms": 0.625}, {"formula": "Ni4Rh", "space_group": "I4/m", "share_of_atoms": 0.312, "formation_energy_eV_per_atom": -0.002, "structure_is_from": "Alexandria"}, {"formula": "Rh", "share_of_atoms": 0.062}], "energy_above_that_mixture_meV_per_atom": 66}, "notes_on_the_results": {"notes": ["The magnetic order is undecided, since the lowest states are too close to rank with confidence. DFT often gives a metal weak moments that the real one lacks, so this one's may not be real."]}, "run_times": {"relaxation_and_ground_state": ["The learned potential PET-OMat, first guess at the structure, which DFT may not use (8 atoms): 6 s on 4 vCPUs (AMD EPYC).", "r²SCAN single point, 7 runs (8 atoms): from 13 s (120 k-points, spin-polarised) to 76 s (400 k-points, spin-polarised, light settings) on 4 vCPUs (Intel Xeon), summing to 3.5 min.", "r²SCAN single point, 8 runs (spin-polarised): from 9 s (8 atoms, 480 k-points, light settings) to 58 s (16 atoms, 480 k-points) on 16 vCPUs, summing to 3.6 min.", "r²SCAN relaxation, 2 runs (spin-polarised, 5 steps): 23 s (8 atoms, 432 k-points) and 87 s (16 atoms, 480 k-points) on 16 vCPUs (Intel Xeon).", "r²SCAN single point, 6 runs (16 atoms, spin-polarised, light settings): from 2.3 min (200 k-points) to 9.9 min (240 k-points) on 16 vCPUs, summing to 34 min.", "r²SCAN single point with band energies, 2 runs (16 atoms, 480 k-points, spin-polarised): 58 s (bands at 166 k-points) and 99 s (bands at 167 k-points) on 16 vCPUs (Intel Xeon).", "Together these used 11 vCPU-hours."]}}